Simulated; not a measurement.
{"formula": "Cu2ZnGeS4", "space_group": "I-4", "property": "Bader charges", "method": {"name": "r²SCAN, with Bader's analysis of the density", "program": "our DFT code", "known_error": "In our tests on over 100 crystals, our DFT code's and VASP's mean charges of an element differed by 0.01 e in the median, and by about 0.3 e at most, in perchlorates, where our DFT code's match a calculation with all the electrons."}, "notes": ["A Bader charge is not an oxidation state: in a salt it's usually smaller, and in an alloy it also counts how the atoms share the space.", "Our own script averages the atoms' charges, and gives any maximum of the density on a bond between two like atoms of a non-metal or metalloid to those atoms.", "The remaining notes are on the crystal's structure and ground state.", "r²SCAN puts Cu's and Ag's filled d levels too high, so such a compound's gap is typically 0.6 to 1.1 eV too narrow, and can close."], "structure": {"cell": {"a": 5.307, "c": 10.524}, "sites": [["Cu", "2a", 0, 0, 0], ["Cu", "2c", 0, 0.5, 0.25], ["Zn", "2b", 0, 0, 0.5], ["Ge", "2d", 0, 0.5, 0.75], ["S", "8g", 0.2423, 0.2501, 0.8729]], "relaxed_in": "r²SCAN", "starting_structure": "a calculated one from the Materials Cloud three-dimensional crystals database, as copied in the data set Massive Atomic Diversity"}, "values": {"mean_charges_e": {"Cu": 0.54, "Zn": 0.95, "Ge": 1.36, "S": -0.85}, "mean_basin_volumes_Å3": {"Cu": 13.7, "Zn": 12.9, "Ge": 13.3, "S": 23.6}}, "ground_state": {"method": "r²SCAN", "program": "our DFT code", "energy_above_hull_meV_per_atom": 0, "magnetic_order": "none"}, "run_times": {"this_property": ["Our DFT code, r²SCAN single point with Bader charges (8 atoms, 245 k-points): 10 s on 4 vCPUs (AMD EPYC)."]}}